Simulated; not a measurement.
{"formula": "MgCO3", "space_group": "R-3c", "property": "the electronic and static permittivities, Born charges and optical vibrations at Γ", "method": {"name": "the dielectric response, starting from the crystal as relaxed in revPBE", "program": "our DFT code", "run_in": "revPBE", "as_run": ["Our DFT code calculated the response to a field and the vibrations at Γ by perturbation theory in revPBE, for the relaxed crystal."], "by_quantity": ["birefringence: revPBE, of the electrons alone, at long wavelengths; in size", "refractive index: revPBE, of the electrons alone, at long wavelengths"], "in_general": "Perturbation theory gives the electronic permittivity and, except in most magnets, the Born charges. Where it can't take the ground state's functional, another stands in. Harmonic vibrations give the ions' part. Against measurements, r²SCAN's electronic permittivity was typically 5% off (HSE06's 2%), at worst 31% high or 66% low, and the top frequency 3%. Across 120 crystals, r²SCAN's static permittivity was typically 4% off below 20, and 21% above. Our DFT code gives the electrons' response and force constants. A repeat uses VASP. Our own scripts take slopes where runs give only forces or Berry phases, impose symmetry and sum rules, find the modes, and apply Gonze and Lee's formulas."}, "notes": ["Our DFT code calculated the response to a field and the vibrations at Γ by perturbation theory in revPBE, for the relaxed crystal."], "structure": {"cell": {"a": 4.724, "c": 15.495}, "sites": [["Mg", "6b", 0, 0, 0], ["C", "6a", 0, 0, 0.25], ["O", "18e", 0.2748, 0, 0.25]], "relaxed_in": "revPBE", "starting_structure": "a measured one from the Crystallography Open Database"}, "values": {"electronic_permittivity": 2.72, "static_permittivity": 7.6, "refractive_index": 1.65, "birefringence": 0.194, "lowest_optical_vibration_at_Γ_in_cm⁻¹": 187, "highest_vibration_at_Γ_without_the_longitudinal_shift_in_cm⁻¹": 1394, "highest_vibration_at_Γ_with_the_longitudinal_shift_in_cm⁻¹": 1534}, "notes_on_the_results": {"notes": ["Electronic permittivity ε∞, with the ions held: 2.93 in the plane of a and b and 2.30 along c, with a mean of 2.72. Well below the gap and above the vibrations, the mean gives a refractive index of 1.650, and the birefringence is 0.194, with the lower index for a field along c.", "Born charges in e, as means over directions: Mg +2.28, C +2.15 (principal values +0.40, +3.03 and +3.03), O −1.48 (principal values −2.42, −1.21 and −0.79).", "Static permittivity, with the ions free and the cell held: 8.25 in the plane of a and b and 6.42 along c, with a mean of 7.64. Of the 4.92 that the ions add to the mean, 2.27 comes from the vibration at 308 cm⁻¹ (kinetic energy 58% Mg and 38% O), 0.94 from that at 218 cm⁻¹ (56% O and 42% Mg) and 0.65 from that at 219 cm⁻¹ (85% O and 15% Mg). The polar vibrations' mean frequency, weighted by what each adds and taken over inverse squares, is 277 cm⁻¹.", "Optical vibrations at Γ, without the longitudinal shift, run from 187 to 1394 cm⁻¹, and number 27. The lowest one's kinetic energy is 82% O and 18% C, and the highest one's 75% C and 25% O. With the field that a long polar wave brings, the highest frequency in any direction is 1534 cm⁻¹."]}, "run_times": {"this_calculation": ["Our DFT code, revPBE DFPT Γ-point phonons, permittivity and Born charges with their ground state (10 atoms, 108 k-points): 2.1 min on 4 vCPUs (Intel Xeon)."]}}